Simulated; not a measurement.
{"formula": "K2SrCr2O8", "space_group": "R-3m", "property": "spin–orbit splittings at the band edges", "method": {"name": "r²SCAN with spin–orbit coupling", "program": "dft", "known_error": "In our tests on 11 semiconductors with no atom heavier than tellurium, r²SCAN's split-off energies were typically 5% under the measured ones (in Carrier and Wei, arXiv:cond-mat/0403409), while its gaps are usually too narrow, and its spin splittings have had only one test against measurement (Sakano et al., arXiv:1205.3005)."}, "notes": ["The bands, and so the gap, were made self-consistent with spin–orbit coupling, with no atom moved.", "The crystal has an inversion, which with time reversal keeps every level twofold, so no band's spins are split.", "Coordinates of k are in the reciprocal axes of the conventional cell.", "The remaining notes are on the crystal's structure and ground state.", "In a chromate or an alkali metal's vanadate, the gap in r²SCAN can be too wide, as four were by 15 to 23% in our tests."], "structure": {"cell": {"a": 5.641, "c": 21.055}, "sites": [["K", "6c", 0, 0, 0.1987], ["Sr", "3a", 0, 0, 0], ["Cr", "6c", 0, 0, 0.4011], ["O", "6c", 0, 0, 0.3238], ["O", "18h", 0.1591, 0.8409, 0.5735]], "relaxed_in": "r²SCAN", "starting_structure": "a calculated one from the Materials Cloud three-dimensional crystals database, as copied in the data set Massive Atomic Diversity"}, "values": {"r²SCAN_gap_without_the_coupling_eV": 3.14, "r²SCAN_gap_with_the_coupling_eV": 3.14, "valence_top_at": "Γ", "conduction_bottom_at": "zone-boundary point k = (0.5, 0, 0.5)", "valence_spin_splitting_meV": 0, "valence_spin_splitting_coefficient_α_eV_Å": 0, "conduction_spin_splitting_meV": 0, "conduction_spin_splitting_coefficient_α_eV_Å": 0}, "ground_state": {"method": "r²SCAN", "program": "dft", "energy_above_hull_meV_per_atom": 0, "magnetic_order": "none"}, "notes_on_the_results": {"notes": ["Without the coupling, neither edge is a threefold level that lies clear of the other bands, so no split-off energy is given."]}, "run_times": {"this_property": ["r²SCAN+SOC single point with band energies (13 atoms, 4×4×4 k-mesh, with a search for the band edges): 86 s on 16 vCPUs (Intel Xeon)."]}}